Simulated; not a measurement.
{"formula": "Ba2SrBi2", "space_group": "P4/mbm", "property": "optical response and colour of a metal", "method": {"name": "r²SCAN+rVV10", "program": "dft", "known_error": "In our tests on 21 metals, its reflectance near 633 nm missed the measured one by 4 percentage points in the median, but by 19 to 28 in copper, TiN and AuAl₂, and in an earlier test by 38 in VN."}, "notes": ["The spectrum is that of independent particles, without local fields or spin–orbit coupling. The free electrons' damping isn't calculated, but taken as 0.1 eV. The transitions between bands are smeared by 0.1 eV, and their lifetimes, which would smooth peaks and dips, are left out.", "A reflectance is a flat surface's at normal incidence, and the colour is that of its mirror reflection in daylight. They and ε are means over polarisations. The film is free-standing and has that mean ε, and the sunlight is AM1.5G. The sphere is far smaller than the wavelength, and a value for a range is a mean over photon energy."], "caution": "Some of these results are doubtful; see the notes after them.", "structure": {"cell": {"a": 9.402, "c": 4.71}, "sites": [["Ba", "4g", 0.132, 0.632, 0], ["Sr", "2b", 0, 0, 0.5], ["Bi", "4h", 0.3282, 0.8282, 0.5]], "relaxed_in": "r²SCAN+rVV10", "starting_structure": "a calculated one from the Alexandria database"}, "values": {"unscreened_plasma_energy_of_free_electrons_eV": null, "polarisation_of_plasmon_and_onset": "none, as they are those of the mean ε", "lowest_plasmon_eV": null, "interband_onset_eV": null, "reflectance_percent": {"450 nm": 41, "550 nm": 38, "633 nm": 36, "650 nm": 35}, "permittivity_at_633_nm": {"ε1": 13, "ε2": 7.0}, "interband_ε2": {"0.5 eV": 9.9, "0.75 eV": 6.9, "1 eV": 4.4, "1.25 eV": 5.5, "1.5 eV": 5.4, "2 eV": 7.5, "3 eV": 13, "5 eV": 5.9}, "colour_CIELAB": {"L*": 68, "a*": -1, "b*": -4, "C*": 4}, "sunlight_absorbed_by_an_opaque_piece_percent": 65, "daylight_through_a_10_nm_film_percent": 38, "width_of_hyperbolic_range_eV": 0.0, "absorption_of_a_small_sphere_in_water_um2_per_um3": {"400 to 700 nm": 10, "700 to 1350 nm": 3.4}, "mean_interband_ε2_from_800_to_2500_nm": 5.9}, "ground_state": {"method": "r²SCAN+rVV10", "program": "dft", "energy_above_hull_meV_per_atom": 86, "magnetic_order": "none"}, "notes_on_the_results": {"notes": ["In this method it is a semimetal, whose few free carriers depend on how the Fermi level is smeared. Their plasma energy comes out about 0.7 eV (0.5 across c and 1.1 along c), which is too rough to count as a value, and the plasmon gets none either.", "Up to 8 eV, the mean ε₂ of the transitions between bands has local peaks of 14 at 3.1 eV and 10 at 4.2 eV. It is already over 1 at 0.3 eV, the lowest energy that is looked at, so no onset is given.", "The absorption of a small sphere of it in water has no strong, clear peak between 0.5 and 5 eV, but rises to 86 μm² per μm³ by 5 eV. The sphere's plasmon needs ε₁ near −3.5 and a small ε₂.", "From 3.09 eV to 3.50 eV, ε₁ is negative for one polarisation and positive for another, and that is the widest of several such stretches. But to count as hyperbolic it has to be larger in size than ε₂ in both, and no such range is 0.05 eV wide. Within that stretch it comes nearest at 3.24 eV, where ε is 3.1 + 14i across c and −1.2 + 9.1i along c.", "The remaining notes are on the crystal's structure and ground state.", "Another structure of this formula, one from Alexandria in space group Cmc2_1, lies 52 meV per atom below the crystal.", "The ground state's bands, in r²SCAN+rVV10, touch or overlap only slightly, and that functional can close a real gap.", "Spin–orbit coupling takes the ground state's density of states at the Fermi level from 0.08 to 0.17 per eV per atom."]}, "run_times": {"this_property": ["r²SCAN+rVV10 single point with independent-particle optics (10 atoms, 160 k-points, 80-point k-mesh for the optics, 199 bands, k·p interpolation between the k-points): 2.5 min on 4 vCPUs (Intel Xeon)."]}}